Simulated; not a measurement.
{"formula": "Li2BeCl4", "space_group": "I-42m", "property": "electric field gradients and quadrupole couplings", "method": {"name": "r²SCAN", "program": "dft", "known_error": "In our tests on 74 crystals, 83 quadrupole couplings of various elements lay typically 10% from the measured ones, and within 25% four times in five, though small ones can be far off."}, "notes": ["The gradients are for atoms at rest. Vzz is the tensor's principal value of largest size. A coupling is the size of eQVzz/h, for the isotope's tabulated quadrupole moment Q (Stone, IAEA, INDC(NDS)-0833, 2021).", "The remaining notes are on the crystal's structure and ground state.", "The gap of a halide in r²SCAN is typically 25 to 35% too narrow, by our tests."], "caution": "The crystal's structure or ground state is in some doubt; see the notes after the results.", "values": {"sites": {"Li": {"Vzz_1e21_V_per_m2": 0.027, "asymmetry": 0.0, "isotope": "7Li", "quadrupole_coupling_size_MHz": 0.026, "highest_NQR_line_MHz": 0.013}, "Be": {"Vzz_1e21_V_per_m2": 0.01, "asymmetry": 0.0, "isotope": "9Be", "quadrupole_coupling_size_MHz": 0.013, "highest_NQR_line_MHz": 0.006}, "Cl": {"Vzz_1e21_V_per_m2": 8.24, "asymmetry": 0.6, "Vzz_axis": "towards a neighbouring Be", "isotope": "35Cl", "quadrupole_coupling_size_MHz": 16.3, "highest_NQR_line_MHz": 8.62}}}, "structure": {"cell": {"a": 5.647, "c": 9.513}, "sites": [["Li", "4d", 0, 0.5, 0.25], ["Be", "2a", 0, 0, 0], ["Cl", "8i", 0.2118, 0.2118, 0.1184]], "relaxed_in": "r²SCAN", "starting_structure": "a calculated one from the Open Quantum Materials Database"}, "ground_state": {"method": "r²SCAN", "program": "dft", "energy_above_hull_meV_per_atom": 6, "magnetic_order": "none"}, "notes_on_the_results": {"notes": ["By Löwdin's projections, Cl's p orbital along the axis of Vzz holds 1.72 electrons, and the two across it 1.91 each on average. These counts move charge from anions to cations, so they compare only between sites with like neighbours, and to about 0.03 electron. In our tests an imbalance of under 0.2 electron followed the gradient poorly.", "The remaining notes are on the crystal's structure and ground state.", "The crystal lies 6 meV per atom above another structure of this formula, one from the Materials Project in space group Pnma."]}, "run_times": {"this_property": ["r²SCAN single point with electric field gradients (7 atoms, 245 k-points): 7 s on 4 vCPUs (Intel Xeon).", "r²SCAN single point (7 atoms, 245 k-points): 9 s on 4 vCPUs (Intel Xeon).", "Together these used 64 vCPU-seconds."]}}